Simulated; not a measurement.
{"fragment": "CH2CHCH", "formula": "C3H4", "covered_by": "Al*, 4 in the cell, or 3.9 a nm²", "face": "IrAl(110)", "about": "Part of a network of reactions for the thermal atomic layer deposition of IrAl on itself. The slab was cut from the crystal at rev-vdW-DF2's lattice (a = 3.006 Å), and is 6.5 Å thick, with its lowest 50% of atoms held and Al and Ir outermost. In rev-vdW-DF2 it had the lowest surface energy, by only 1 to 3%, of 8 endings of 5 low-index faces that aren't polar, each in its smallest cell, at chemical potentials midway between those of the film's equilibria with its two neighbouring solids. In rev-vdW-DF2's tests of this slab with Cl, CO and an adatom, a finer k-mesh than the energies' moved an energy of adsorption by up to 0.04 eV (2.2%), a wider cell (where the site was the same) by 0.02 eV (1.0%), and more held layers by 0.08 eV (4.1%), where the percentages are of those energies' mean size.", "method": "Plane-wave PAW DFT in our DFT code. rev-vdW-DF2 made the structures and vibrations, from starts that learned potentials proposed, and r²SCAN+rVV10, optB88-vdW and RPBE are single points on those structures. optB88-vdW is close kin to rev-vdW-DF2, so their agreement shows little. RPBE has no dispersion, so it binds large fragments too weakly, to the slab and to each other. A star marks what is adsorbed. Energies are electronic, with no zero-point energy unless they say so. PET-MAD ran with D3 dispersion. The slab is Al32Ir32, with its lowest 32 atoms held, in a cell of 1.02 nm² by 25 Å, with a dipole correction. Its k-mesh is 2×2 shifted for structures and 3×3 for energies, which are extrapolated from a Gaussian smearing of 0.2 eV. Each energy had a search for lower electronic states. rev-vdW-DF2's also tested for a magnet, and the other methods have spin only where it found one. In a bond or a structure the slab's atoms are marked (s) and the layer's (l), and z is from the slab's highest atom under the layer alone. Atoms count as bonded within 1.22 times the sum of their covalent radii plus 0.1 Å, and hollows of different stacking aren't told apart. Wavenumbers are with the slab held still, so by the reduced mass the stretch of a bond to one of its atoms is too low, by up to about half where that atom is much the lighter. The layer is held still too, so the stretch of a heavy atom's bond to one of its light atoms can be several times too low. The layer serves as the surface. Its atoms stay near their places in the lowest arrangement found in which all touch the slab, and none of the slab's moves by over about 1.8 Å. Each energy is taken against that layer alone. Whatever the equation names is added to the whole layer. Whether such a layer would form, or last at a process's temperature, isn't tested here.", "the_layer_alone_in_rev-vdW-DF2": {"copies_by_their_bonds": {"Al to 2 Al and 2 Ir": 4}}, "known_errors": ["Against 9 binding energies of H, O and small molecules on Ru, Rh and Ir, derived from measurements, the mean absolute error was 0.33 eV (29% of the mean size) in rev-vdW-DF2, 0.49 (43%) in r²SCAN+rVV10, 0.33 (29%) in optB88-vdW and 0.29 (25%) in RPBE. In rev-vdW-DF2, all of them were too strong. RPBE's error is mostly that of NH₃ and two alkanes, which it binds too weakly or not at all. In rev-vdW-DF2, 7 differences between them of over 0.2 eV (0.61 on average) were 25% off, and 100% had the right sign. So rev-vdW-DF2 missed our pass mark (0.2 eV and 25%, with differences under 50% off and 85% right in sign). Trends between faces are barely tested. No measured case had a halogen, a precursor or a large ligand, or was on Mo or a compound.", "That check is of clean faces. Among spectators only two values were checked, water's binding among O on Ru and CO's barrier to burning among O on Rh (with 0.44 of a layer, against the measured 0.5), and the mean absolute error was 0.18 eV (20% of the mean size) in rev-vdW-DF2, 0.33 (37%) in r²SCAN+rVV10, 0.18 (21%) in optB88-vdW and 0.27 (30%) in RPBE. These are too few for a pass.", "A lower arrangement may exist. A fragment that is no step's reactant has seldom had such a start.", "Of 161 random states and tops on covered faces, a search twice as long from another seed found one lower by over 0.1 eV for 29 (18%), by 1.12 eV at most, and only a higher one for 25. It found one for 1 of the 2 that had none.", "In 14 random cases with no spin in the narrower cells, VASP's r²SCAN+rVV10 gave the saddles' heights over their two ends within 0.008 eV of this program's on average (1.0% of their mean size), and 0.04 eV at worst."], "search": "The learned potential PET-MAD relaxed 112 starts, and then 64 changes to the lowest. Another learned potential relaxed the lowest again, with more starts. DFT relaxed 2 of the proposed structures.", "reaction": "3 CH4(g) → CH2CHCH* + 4 H2(g)", "its_energy_eV": {"covered": {"rev-vdW-DF2": 1.96, "r²SCAN+rVV10": 2.06, "optB88-vdW": 1.86, "RPBE": 2.56, "range": "0.70 eV, 33% of their mean size (0.20 eV without RPBE)", "signs": "agree"}, "clean": {"rev-vdW-DF2": 2.8, "r²SCAN+rVV10": 3.05, "optB88-vdW": 2.85, "RPBE": 3.81}}, "rise_from_the_clean_face_eV": {"rev-vdW-DF2": -0.84, "r²SCAN+rVV10": -1.0, "optB88-vdW": -0.99, "RPBE": -1.25, "range": "0.41 eV, 40% of their mean size (0.16 eV without RPBE)", "signs": "agree"}, "in_rev-vdW-DF2": {"bonded": "C to 1 Al (×3)", "bonded_on_the_clean_face": "C to 1 Al and 1 Ir; C to 1 Al; C to 1 Ir", "bonds_to_the_slab_Å": {"C1–Al(l)": [1.94], "C3–Al(l)": [2.51], "C5–Al(l)": [2.02]}, "own_bonds_Å": {"C1–H2": 1.1, "C1–C3": 1.37, "C3–H4": 1.1, "C3–C5": 1.48, "C5–H6": 1.1, "C5–H7": 1.1}, "bader_charge_e": -1.43, "bader_charges_e": {"C1": -0.76, "H2": 0.01, "C3": -0.11, "H4": 0.01, "C5": -0.61, "H6": 0.02, "H7": 0.02}, "work_function_eV": {"the_layer_alone": 4.16, "with_it": 4.22}, "structure_Å": "C1 0.00 0.00 3.18; H2 0.77 0.74 3.48; C3 0.32 -1.31 3.37; H4 -0.43 -2.08 3.09; C5 1.65 -1.85 3.70; H6 1.66 -2.85 4.16; H7 2.31 -1.14 4.23; Al(l) -1.17 0.48 1.72; Al(l) 2.13 -1.91 1.74"}, "run_times": ["a search for a fragment's layers with the learned potential PET-MAD (84 atoms): 885 s on 16 vCPUs (AMD EPYC).", "anneals by molecular dynamics, and relaxations with a learned potential, and not DFT (68 atoms): 103 s on one shared H100.", "relaxations with a learned potential, and not DFT, 2 runs (68 to 75 atoms): 1 to 19 s each on one shared H100.", "rev-vdW-DF2 relaxation of a slab in our DFT code, 6 runs (68 to 75 atoms): 38 to 75 s each on 16 vCPUs (AMD EPYC).", "rev-vdW-DF2 single point on a slab in our DFT code, with a search for lower electronic states, 5 runs (68 to 75 atoms): 30 to 316 s each on 16 vCPUs (AMD EPYC, Intel Xeon).", "a search for a fragment's poses with the learned potential PET-MAD (75 atoms): 506 s on 16 vCPUs (Intel Xeon).", "r²SCAN+rVV10 single point on a slab in our DFT code, with a search for lower electronic states, 2 runs (68 to 75 atoms): 124 to 157 s each on 16 vCPUs (AMD EPYC, Intel Xeon).", "optB88-vdW single point on a slab in our DFT code, with a search for lower electronic states, 2 runs (68 to 75 atoms): 35 to 75 s each on 16 vCPUs (AMD EPYC, Intel Xeon).", "RPBE single point on a slab in our DFT code, with a search for lower electronic states, 2 runs (68 to 75 atoms): 22 to 46 s each on 16 vCPUs (AMD EPYC).", "rev-vdW-DF2 force constants of an adsorbate by finite differences in our DFT code, 2 runs (75 atoms): 420 to 582 s each on 16 vCPUs (Intel Xeon)."]}